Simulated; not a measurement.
{"material": "amorphous SiO₂/largely crystalline HfO₂ with an oxide layer of 50% Ga and 50% Sc, at 3.6×10¹⁴ cations/cm²", "family": "thinner and thicker dipole layers between amorphous silica and largely crystalline hafnia", "design": {"dopant": "Sc", "codopant": "Ga", "share": 50, "cations": 4}, "added_cations_1e14_per_cm2": {"Ga": 1.81, "Sc": 1.81}, "method": "Learned potentials made this structure. NEP89 quenched the two films, and PET-MAD relaxed them, and then, with every mass set to 25 u, melted the middle of the stack at 5000 K, held it at 3200 K for 4.5 ps, cooled it to 1400 K in 9 ps and then to 100 K, and relaxed it. r²SCAN at 500 eV (PAW, Γ point, dipole correction) then relaxed it for up to 12 steps, towards 0.12 eV/Å. Atoms tagged 0 stayed where the potentials put them, and those tagged 2 moved as one body. The undoped stacks' and crystalline oxides' values were calculated beforehand in the DFT code, with the same PAW files. A threshold shift is the vacuum step of a blank, which is the same stack with a layer of HfO₂, less this stack's. The blank's layer has as many cations as this one. What HSE06 adds to the blank is taken from a blank with eight. No cell was tested for whether bonds still join the silica to the hafnia.", "check_against_measurements": "At this dose the method failed its check. With La, Al and Y, mean shifts from the blank were 0.165 V off, where predicting no shift gives 0.166, though the three came out in the measured order. From the stack with no layer, which wasn't the check's zero, they were 0.05 V off. The measured values were interpolated or scaled from other doses, and the other elements and quantities are unchecked at this one. No measured shift was compared for Ga. Measured with Sc alone, in other stacks: −0.05 V for a whole film of its oxide, with fixed charge taken out (Adachi et al., ECS Transactions 11(4), 157, 2007).", "limits": "There is no silicon channel, gate metal or fixed charge, and the layer was put at the interface by hand. The potentials have no explicit long-range electrostatics. PET-MAD's energies favour large dipoles more than r²SCAN's do, so it probably exaggerates differences between layers. The slab's free faces can set its gap. The melt's height is fixed by an assumed volume for each oxide, which the added thickness mostly repeats.", "note": "This is one small glass. Its step scatters from glass to glass by 0.6 to 1.2 V, depending on the layer, so only the mean of many is a prediction. A state's shares are as the DFT code divides it among the atoms, and another division would give other shares.", "zero_of_the_shifts": "The blank only adds HfO₂ to HfO₂, which should shift nothing, yet its vacuum step lies 0.21 ± 0.05 V from that of the stack with no layer, for an unknown cause. So the zero of these shifts is unsure by about that much, and those from the blank were mostly more negative than the measured ones. This layer's mean shift is negative from the blank and positive from the stack with no layer, so the calculation doesn't show which way it moves a threshold.", "threshold_shift_of_all_cells_V": {"mean": -0.055, "standard_error": 0.077, "cells": 127, "mean_from_the_stack_with_no_layer": 0.153}, "r2SCAN": {"vacuum_step_hafnia_less_silica_eV": -2.332, "slab_gap_eV": 3.542, "highest_filled_state_shares": {"O": 0.95, "Si": 0.02, "Hf": 0.01, "Ga": 0.0, "Sc": 0.01}, "lowest_empty_state_shares": {"O": 0.44, "Si": 0.0, "Hf": 0.56, "Ga": 0.0, "Sc": 0.0}, "threshold_shift_V": 0.63, "largest_force_left_eV_per_angstrom": 1.21, "dopants": {"Ga": {"effective_coordination_number": 3.9, "oxygen_bond_angstrom": 1.871, "share_of_its_oxygens_on_Si": 0.38, "share_of_its_oxygens_on_Hf": 0.62}, "Sc": {"effective_coordination_number": 5.42, "oxygen_bond_angstrom": 2.137, "share_of_its_oxygens_on_Si": 0.45, "share_of_its_oxygens_on_Hf": 0.64}}, "Si_O_Si_bridges": 43, "oxygens_on_one_Si": 10, "O_O_bonds": 0}, "structure_from_the_learned_potentials": {"cell_angstrom": [10.5, 10.5, 27.0], "elements": "O Si Si O O Si Si O O Si O O Si O O O O O Si O O O O O O O O O Si O O Si O O O Si Si O O O Si O O O Si O O Si O O Si Si Si O Si O O O O Si O O Si Si Si O Si Si O O O O O O Hf O Hf Hf O O O O Hf Hf O Hf O O O O O O Hf Hf O O Hf Hf O O Hf O O Hf Hf O O O O Hf Hf O O Hf O O Hf O O O O O Hf O O Hf O Hf O Hf O O O O Hf O O O Hf O O O O Hf Ga O O O Sc Ga O O Sc O", "tags": "0111010000010110100011110101010100000000111101111010001110010101110110011122112221212211122212112211221222211112112111221212121112222212112211211111111111", "positions_angstrom": [[0.079, 10.281, 7.414], [6.992, 2.006, 11.808], [6.834, 5.703, 10.237], [0.958, 3.56, 9.576], [1.404, 2.57, 7.21], [6.555, 2.978, 8.895], [5.028, 10.358, 6.778], [2.867, 2.865, 5.1], [10.083, 4.404, 7.434], [9.795, 4.608, 5.822], [2.537, 8.238, 8.182], [7.393, 2.317, 10.198], [1.362, 2.436, 5.589], [10.12, 5.958, 12.607], [4.115, 0.223, 10.544], [9.0, 10.304, 5.255], [7.139, 7.0, 9.29], [5.268, 10.115, 8.357], [1.043, 3.939, 8.01], [8.203, 4.44, 5.471], [8.651, 9.156, 8.993], [5.639, 6.026, 11.298], [1.238, 1.293, 11.171], [0.888, 9.402, 9.602], [4.459, 1.349, 6.475], [10.469, 9.561, 11.87], [0.972, 0.906, 5.198], [4.043, 8.136, 10.202], [0.024, 10.211, 5.776], [8.369, 7.847, 11.398], [4.045, 9.175, 6.245], [4.434, 1.808, 10.485], [6.815, 3.069, 7.254], [0.403, 8.743, 5.255], [2.076, 5.134, 7.615], [9.358, 0.05, 8.466], [3.682, 5.298, 7.837], [0.218, 3.483, 5.062], [10.279, 6.094, 5.372], [7.656, 1.917, 5.135], [3.182, 6.743, 10.401], [9.313, 8.237, 13.78], [7.416, 2.97, 13.012], [3.187, 2.78, 10.824], [0.621, 7.326, 5.995], [3.8, 5.583, 9.424], [5.323, 2.219, 11.775], [4.899, 9.472, 9.836], [6.382, 9.226, 10.436], [2.228, 7.192, 5.785], [0.172, 9.011, 13.382], [4.264, 2.882, 5.946], [7.805, 0.562, 6.0], [8.265, 0.832, 7.545], [0.376, 0.01, 10.676], [5.118, 2.23, 9.095], [6.426, 4.538, 9.236], [6.435, 10.212, 5.996], [4.238, 3.925, 7.203], [8.655, 6.443, 12.253], [4.31, 6.599, 7.084], [1.556, 6.922, 10.015], [3.308, 7.849, 6.794], [1.547, 2.877, 10.907], [1.12, 7.985, 8.851], [9.756, 0.826, 9.804], [7.058, 3.302, 5.683], [7.683, 8.353, 10.009], [3.073, 6.217, 11.92], [5.545, 3.432, 5.066], [0.199, 7.421, 7.58], [7.189, 0.478, 12.367], [2.722, 1.89, 14.699], [0.247, 10.414, 14.163], [4.405, 3.981, 20.412], [0.523, 3.984, 21.887], [5.948, 9.14, 17.713], [8.635, 7.664, 15.547], [5.82, 5.736, 19.93], [3.29, 5.731, 20.124], [2.964, 0.48, 21.935], [7.384, 0.197, 17.92], [7.068, 2.23, 21.513], [0.29, 5.844, 17.668], [8.542, 5.731, 20.125], [7.069, 9.229, 21.513], [10.401, 1.839, 16.06], [4.698, 3.901, 14.357], [9.795, 7.532, 18.396], [8.214, 7.479, 21.937], [5.774, 3.984, 21.885], [5.817, 2.234, 19.927], [0.678, 2.522, 17.808], [1.82, 9.228, 21.514], [1.37, 7.928, 13.557], [9.717, 6.133, 16.019], [1.819, 5.73, 21.515], [4.406, 7.481, 20.414], [2.334, 4.741, 14.46], [4.772, 0.454, 18.209], [1.819, 2.23, 21.513], [0.523, 0.484, 21.886], [10.096, 0.563, 18.238], [9.656, 3.981, 20.413], [9.655, 7.482, 20.413], [0.522, 7.485, 21.889], [0.568, 2.234, 19.929], [7.569, 6.439, 13.552], [2.043, 10.212, 16.519], [0.771, 8.972, 17.785], [3.268, 3.854, 16.132], [3.292, 9.23, 20.125], [4.868, 7.546, 18.374], [5.983, 5.866, 17.836], [8.214, 0.479, 21.935], [6.792, 4.055, 18.038], [1.506, 5.968, 13.121], [4.986, 2.503, 16.553], [2.964, 7.478, 21.937], [3.291, 2.232, 20.124], [4.372, 5.143, 17.085], [8.541, 9.231, 20.125], [6.308, 10.015, 13.896], [2.965, 3.98, 21.938], [5.33, 8.396, 13.384], [9.655, 0.482, 20.412], [4.962, 9.503, 16.068], [6.431, 2.122, 17.856], [7.603, 2.064, 16.144], [4.404, 0.481, 20.412], [5.772, 0.485, 21.886], [0.57, 5.735, 19.93], [8.541, 2.232, 20.123], [5.772, 7.484, 21.888], [3.903, 0.697, 16.299], [0.569, 9.234, 19.929], [1.678, 7.306, 17.474], [7.008, 7.386, 16.876], [7.07, 5.73, 21.514], [5.82, 9.234, 19.93], [7.632, 9.704, 15.33], [2.606, 2.163, 17.294], [8.215, 3.98, 21.937], [8.84, 0.458, 16.511], [1.253, 0.879, 15.229], [5.233, 1.036, 14.476], [1.545, 4.351, 17.084], [9.824, 9.096, 16.392], [3.276, 3.227, 13.21], [5.935, 6.872, 12.815], [9.881, 3.988, 18.338], [8.125, 5.343, 11.144], [6.309, 2.768, 14.666], [1.444, 3.78, 12.229]]}, "structure_after_r2SCAN": {"cell_angstrom": [10.5, 10.5, 27.0], "elements": "O Si Si O O Si Si O O Si O O Si O O O O O Si O O O O O O O O O Si O O Si O O O Si Si O O O Si O O O Si O O Si O O Si Si Si O Si O O O O Si O O Si Si Si O Si Si O O O O O O Hf O Hf Hf O O O O Hf Hf O Hf O O O O O O Hf Hf O O Hf Hf O O Hf O O Hf Hf O O O O Hf Hf O O Hf O O Hf O O O O O Hf O O Hf O Hf O Hf O O O O Hf O O O Hf O O O O Hf Ga O O O Sc Ga O O Sc O", "tags": "0111010000010110100011110101010100000000111101111010001110010101110110011122112221212211122212112211221222211112112111221212121112222212112211211111111111", "positions_angstrom": [[0.079, 10.281, 7.414], [7.384, 2.12, 11.584], [6.989, 5.793, 10.214], [1.122, 3.663, 9.6], [1.404, 2.57, 7.21], [6.643, 3.054, 8.862], [5.028, 10.358, 6.778], [2.867, 2.865, 5.1], [10.083, 4.404, 7.434], [9.795, 4.608, 5.822], [2.537, 8.238, 8.182], [7.649, 2.345, 9.954], [1.362, 2.436, 5.589], [10.45, 6.352, 12.543], [4.29, 0.357, 10.642], [9.0, 10.304, 5.255], [7.225, 7.122, 9.295], [5.268, 10.115, 8.357], [1.043, 3.939, 8.01], [8.203, 4.44, 5.471], [8.717, 9.236, 9.148], [5.938, 6.189, 11.395], [1.628, 1.37, 10.832], [0.883, 9.386, 9.622], [4.459, 1.349, 6.475], [10.371, 10.174, 11.798], [0.972, 0.906, 5.198], [4.047, 8.248, 10.246], [0.024, 10.211, 5.776], [8.464, 7.887, 11.506], [4.045, 9.175, 6.245], [4.669, 1.928, 10.535], [6.815, 3.069, 7.254], [0.403, 8.743, 5.255], [2.076, 5.134, 7.615], [9.358, 0.05, 8.466], [3.682, 5.298, 7.837], [0.218, 3.483, 5.062], [10.279, 6.094, 5.372], [7.656, 1.917, 5.135], [3.197, 6.841, 10.405], [9.767, 9.267, 14.002], [8.063, 3.246, 12.498], [3.492, 3.032, 10.814], [0.621, 7.326, 5.995], [3.814, 5.662, 9.439], [5.734, 2.392, 11.658], [4.958, 9.562, 9.887], [6.427, 9.308, 10.518], [2.228, 7.192, 5.785], [0.533, 9.936, 13.222], [4.264, 2.882, 5.946], [7.805, 0.562, 6.0], [8.265, 0.832, 7.545], [0.544, 0.25, 10.46], [5.246, 2.254, 9.077], [6.474, 4.606, 9.273], [6.435, 10.212, 5.996], [4.238, 3.925, 7.203], [8.898, 6.379, 12.096], [4.31, 6.599, 7.084], [1.572, 6.971, 10.038], [3.308, 7.849, 6.794], [1.819, 2.984, 10.899], [1.118, 7.989, 8.845], [9.933, 1.034, 9.596], [7.058, 3.302, 5.683], [7.727, 8.421, 10.136], [3.082, 6.325, 11.969], [5.545, 3.432, 5.066], [0.199, 7.421, 7.58], [7.645, 0.657, 12.248], [3.709, 2.803, 14.106], [1.012, 11.376, 13.692], [5.557, 5.335, 19.983], [1.676, 5.338, 21.457], [7.091, 10.514, 17.293], [9.94, 8.824, 15.901], [6.973, 7.09, 19.5], [4.443, 7.085, 19.695], [4.117, 1.834, 21.506], [8.493, 1.699, 17.772], [8.221, 3.584, 21.083], [1.732, 7.107, 17.357], [9.694, 7.085, 19.695], [8.222, 10.584, 21.084], [11.448, 3.025, 15.626], [5.42, 5.144, 13.738], [10.903, 8.784, 17.836], [9.366, 8.834, 21.507], [6.926, 5.338, 21.455], [6.97, 3.588, 19.498], [1.778, 3.774, 17.358], [2.972, 10.583, 21.085], [1.728, 8.822, 13.207], [11.333, 7.335, 15.514], [2.972, 7.084, 21.086], [5.559, 8.835, 19.984], [2.798, 5.471, 14.348], [5.877, 1.771, 17.687], [2.972, 3.584, 21.083], [1.676, 1.838, 21.457], [11.227, 1.926, 17.868], [10.809, 5.335, 19.983], [10.808, 8.837, 19.984], [1.675, 8.84, 21.459], [1.721, 3.589, 19.5], [7.981, 5.962, 13.438], [3.03, 11.381, 15.949], [2.001, 10.384, 17.386], [4.327, 5.048, 15.65], [4.444, 10.584, 19.695], [5.922, 8.922, 17.967], [6.825, 7.205, 17.351], [9.367, 1.834, 21.506], [7.445, 5.347, 17.674], [1.607, 6.861, 13.446], [5.944, 3.744, 15.922], [4.117, 8.832, 21.508], [4.443, 3.587, 19.694], [5.448, 6.637, 16.089], [9.694, 10.586, 19.695], [7.078, 10.379, 14.005], [4.118, 5.334, 21.509], [6.374, 8.5, 13.709], [10.808, 1.836, 19.982], [5.821, 10.482, 15.761], [7.331, 3.418, 17.349], [8.55, 3.321, 15.691], [5.557, 1.836, 19.982], [6.925, 1.839, 21.456], [1.723, 7.09, 19.501], [9.694, 3.586, 19.693], [6.925, 8.838, 21.459], [4.889, 1.854, 15.701], [1.722, 10.588, 19.499], [2.95, 8.71, 17.327], [8.179, 8.514, 16.758], [8.222, 7.084, 21.085], [6.972, 10.588, 19.5], [8.385, 10.761, 15.623], [3.613, 3.299, 16.718], [9.368, 5.334, 21.508], [9.794, 1.788, 16.239], [2.121, 1.976, 14.586], [6.325, 1.842, 14.242], [3.003, 5.627, 17.158], [10.971, 10.543, 16.081], [3.652, 4.382, 12.688], [6.3, 6.762, 13.145], [11.046, 5.34, 17.869], [8.472, 5.425, 10.842], [7.194, 3.831, 14.071], [1.678, 3.772, 12.28]]}, "run_times": ["melt and quench of 2 cells with the learned potential PET-MAD, 64 runs (154 atoms): 1,962 to 5,348 s each on 4 vCPUs (AMD EPYC, Intel Xeon).", "r²SCAN relaxation, 128 runs (154 atoms): 89 to 797 s each on 16 vCPUs (AMD EPYC, Intel Xeon).", "HSE06 single point, 4 runs (154 atoms): 390 to 873 s each on 16 vCPUs (AMD EPYC, Intel Xeon)."]}